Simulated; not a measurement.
{"formula": "SrTa2O6", "space_group": "Pnma", "property": "an insulator's gap by GW with its levels iterated, and r²SCAN's screening held", "method": {"name": "evGW₀, starting from the crystal as relaxed in r²SCAN", "program": "VASP 6.6.1; our DFT code", "as_run": ["evGW₀, by VASP on top of our DFT code's G₀W₀, on the structure that r²SCAN relaxed in our DFT code, without spin–orbit coupling or phonons. The levels in G are iterated, while the orbitals and the screening stay r²SCAN's."], "by_quantity": ["band gap, least direct gap: evGW₀"], "in_general": "The quasiparticle levels are put back into the Green's function until they reproduce themselves, while the orbitals and the screening stay r²SCAN's. That suits s and p semiconductors, and fails where r²SCAN's bands are poor. Spin–orbit coupling and phonons are left out. On nine simple solids it missed measured gaps, with phonons' effect removed, by 0.1 eV on average and 0.4 at worst. Our DFT code calculates the first step and VASP the further cycles. Our own scripts extrapolate the first step in plane waves and k-points, add the cycles' change, and interpolate onto denser bands."}, "notes": ["evGW₀, by VASP on top of our DFT code's G₀W₀, on the structure that r²SCAN relaxed in our DFT code, without spin–orbit coupling or phonons. The levels in G are iterated, while the orbitals and the screening stay r²SCAN's."], "caution": "Some of these results are doubtful; see the notes after them.", "values": {"band_gap_by_evGW₀_in_eV": 5.55, "least_direct_gap_by_evGW₀_in_eV": 5.55}, "structure": {"cell": {"a": 11.044, "b": 7.638, "c": 5.625}, "sites": [["Sr", "4c", 0.0394, 0.25, 0.0378], ["Ta", "8d", 0.1426, 0.5043, 0.5354], ["O", "4c", 0.1461, 0.25, 0.4695], ["O", "4c", 0.3702, 0.25, 0.1384], ["O", "8d", 0.0242, 0.5337, 0.2819], ["O", "8d", 0.2134, 0.0489, 0.859]], "relaxed_in": "r²SCAN", "starting_structure": "a measured one from the Crystallography Open Database"}, "notes_on_the_results": {"notes": ["Band gap by evGW₀: 5.55 eV, direct, at Γ. Other k-points, in another valley or along a flat band, lie so near an edge in energy that whether the gap is direct is too close to tell. Taken at face value, the valence band is 0.02 eV lower at a point near k = (0.33, 0.17, 0.08) than at Γ. Here k is in the reciprocal axes of the conventional cell.", "Between the two edge states r²SCAN gives a gap of 3.83 eV, one step of GW from it gives 5.30 and evGW₀ gives 5.55.", "One step keeps only the share Z of the correction, 0.76 at the top and 0.81 at the bottom, and iterating the levels restores part of the rest.", "Convergence: the first step is our DFT code's, extrapolated in its k-mesh and basis, with a remainder that is fitted to higher cutoffs in small cells. What the cycles add to it is VASP's, on 4 k-points with the screening cut off at 100 eV. The numerical error is about ±0.10 eV, its largest part from the first step's extrapolations.", "Spin–orbit coupling narrows r²SCAN's gap by 0.03 eV, which isn't included."], "on_the_method": {"caveats": ["The numerical error is about ±0.10 eV, its largest part from the first step's extrapolations."], "uncertainty_of_the_calculation": {"band gap": "0.1 eV"}}}, "run_times": {"this_calculation": ["Our DFT code, G₀W₀@r²SCAN quasiparticle energies with their ground state, 3 runs (36 atoms): from 47 s (8 k-points, 1,221 bands, 100 eV screening cutoff) to 7.0 min (16 k-points, 1,221 bands, 100 eV screening cutoff) on 16 vCPUs, summing to 12 min.", "Our DFT code, G₀W₀@r²SCAN quasiparticle energies with their ground state, 2 runs (36 atoms, 2 k-points): 45 s (1,221 bands, 100 eV screening cutoff) and 84 s (1,359 bands, 105 eV screening cutoff) on 4 vCPUs (AMD EPYC).", "Our DFT code, G₀W₀@r²SCAN quasiparticle energies with their ground state (36 atoms, 2 k-points, 4,717 bands, 260 eV screening cutoff): 3.9 min on 60 vCPUs (AMD EPYC).", "Our DFT code, r²SCAN single point with band energies (36 atoms, 24 k-points, bands at 2 k-points): 19 s on 4 vCPUs (AMD EPYC).", "Our DFT code, r²SCAN+SOC single point with band energies (36 atoms, 24 k-points, with a search for the band edges over many further k-points): 36 s on 16 vCPUs (AMD EPYC)."]}}